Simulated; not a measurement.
{"formula": "Sc5Ga2Ge", "space_group": "I4/mcm", "property": "magnetic ordering temperature, exchange couplings and magnons", "method": {"name": "r²SCAN linear response, with a classical Monte Carlo", "program": "The DFT code and UppASD 6.0.2"}, "notes": ["The spins are turned slightly, with all the electrons free to relax, and the energy is mapped on E = −Σ J e·e over pairs of unit vectors, so a positive J favours parallel spins.", "The Curie–Weiss temperature is much rougher than an ordering temperature, and can have the wrong sign where couplings compete.", "A coupling's neighbours are the number of such pairs that an atom of its first site has, on average.", "An element's sites are numbered as they come in the structure."], "caution": "Some of these results are doubtful; see the notes after them.", "values": {"curie_temperature_K": 26, "mean_field_temperature_K": 31, "curie_weiss_temperature_K": 31, "model_keeps_the_order": true, "magnon_bandwidth_meV": 140, "mean_spins_with_what_they_induce_μB": {"Sc1": 0.21, "Sc2": 0.15}, "chief_couplings": [{"pair": "Sc2–Sc2", "distance_Å": 3.11, "neighbours": 1, "J_meV": 1.31}, {"pair": "Sc2–Sc2", "distance_Å": 3.34, "neighbours": 1, "J_meV": 0.37}, {"pair": "Sc2–Sc2", "distance_Å": 3.48, "neighbours": 2, "J_meV": -0.07}, {"pair": "Sc2–Sc2", "distance_Å": 3.73, "neighbours": 1, "J_meV": 0.21}, {"pair": "Sc2–Sc2", "distance_Å": 3.81, "neighbours": 4, "J_meV": 0.27}, {"pair": "Sc2–Sc2", "distance_Å": 5.01, "neighbours": 1, "J_meV": 0.54}, {"pair": "Sc2–Sc2", "distance_Å": 6.85, "neighbours": 1, "J_meV": 0.31}, {"pair": "Sc1–Sc2", "distance_Å": 3.28, "neighbours": 8, "J_meV": 0.73}, {"pair": "Sc1–Sc2", "distance_Å": 5.27, "neighbours": 8, "J_meV": 0.25}]}, "structure": {"cell": {"a": 7.209, "c": 12.589}, "sites": [["Sc", "4c", 0, 0, 0], ["Sc", "16l", 0.1638, 0.6638, 0.1483], ["Ga", "8h", 0.3701, 0.8701, 0], ["Ge", "4a", 0, 0, 0.25]], "relaxed_in": "r²SCAN", "starting_structure": "a calculated one from the Alexandria database"}, "ground_state": {"method": "r²SCAN", "program": "dft", "energy_above_hull_meV_per_atom": 40, "magnetic_order": "ferromagnetic", "kind_of_order_is_decided_in_this_method": false}, "notes_on_the_results": {"notes": ["No d or f shell in it has a moment of over 0.25 μB, so the model takes the atoms with the largest moments for its spins. Such moments needn't act as rigid spins, so its temperatures may be far off.", "In this calculation it is a metal.", "All of one atom's couplings add up to: Sc1 +12.1, Sc2 +6.20 meV. The model fades them out between 12 and 24 Å, and each sum is of the faded ones, though the chief couplings are given whole. Couplings that aren't listed change these sums markedly.", "In the model this order is stable against every small turn, so no spiral, canting or other order lies lower.", "Moments this small change their size as they turn, which the model leaves out, so the temperatures may be wrong by a factor of two or more. Couplings that oppose this order cancel 34% of those that favour it. The Monte Carlo's figure is sensitive to errors in that share.", "The magnons are from linear spin-wave theory without anisotropy, and the stiffness D of ħω = Dq² is 354 meV Å², the geometric mean of three principal values that run from 130 to 580. That is an exchange stiffness A of 0.70 pJ/m. But the long waves depend too much on distant couplings for that to be given as a value. The higher magnons would be broadened by the electrons' spin flips. The model holds these small moments at a fixed size, so its magnons may be far off.", "The response is on a k-mesh of 343 points, with a smearing of 0.1 eV.", "A metal's distant couplings converge slowly. In our test on 142 metals of up to 16 atoms, by the force theorem, a k-mesh 1.5 times as fine, with the couplings faded out by 36 Å, changed the mean-field temperature by a median 1%. It changed those stiffnesses and magnon speeds that we would give as values by a median 3%, and one in ten by over 14%, and it reversed the order's stability against small turns in 9 of the metals.", "The remaining notes are on the crystal's structure and ground state.", "The magnetic order is undecided, since the lowest states are too close to rank with confidence. DFT often gives a metal weak moments that the real one lacks, so this one's may not be real."]}, "run_times": {"this_property": ["r²SCAN single point (16 atoms, 75 k-points, spin-polarised, light settings): 35 s on 4 vCPUs (Intel Xeon).", "r²SCAN single point with exchange couplings (16 atoms, 7×7×7 k-mesh, spin-polarised): 33 min on 60 vCPUs (Intel Xeon).", "UppASD, classical Heisenberg Monte Carlo temperature scan with the model's ground state and spin waves (10 spins and 8,890 couplings per cell, supercells of some thousands of spins): 5.8 min on 4 vCPUs (AMD EPYC).", "Together these used 33 vCPU-hours."]}}